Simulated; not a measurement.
{"formula": "Pd9Ga2Sn", "space_group": "P4/mmm", "property": "optical response and colour of a metal", "method": {"name": "r²SCAN", "program": "dft", "known_error": "In our tests on 21 metals, its reflectance near 633 nm missed the measured one by 4 percentage points in the median, but by 19 to 28 in copper, TiN and AuAl₂, and in an earlier test by 38 in VN."}, "notes": ["The spectrum is that of independent particles, without local fields or spin–orbit coupling. The free electrons' damping isn't calculated, but taken as 0.1 eV. The transitions between bands are smeared by 0.1 eV, and their lifetimes, which would smooth peaks and dips, are left out.", "A reflectance is a flat surface's at normal incidence, and the colour is that of its mirror reflection in daylight. They and ε are means over polarisations. The film is free-standing and has that mean ε, and the sunlight is AM1.5G. The sphere is far smaller than the wavelength, and a value for a range is a mean over photon energy.", "The lowest plasmon is taken as the first energy at which ε₁ rises through zero with an ε₂ under 2, or under 5 if that zero is sharp."], "structure": {"cell": {"a": 3.939, "c": 11.695}, "sites": [["Pd", "1a", 0, 0, 0], ["Pd", "2e", 0, 0.5, 0.5], ["Pd", "2g", 0, 0, 0.3369], ["Pd", "4i", 0, 0.5, 0.1744], ["Ga", "2h", 0.5, 0.5, 0.3386], ["Sn", "1c", 0.5, 0.5, 0]], "relaxed_in": "r²SCAN", "starting_structure": "a calculated one from the Alexandria database"}, "values": {"unscreened_plasma_energy_of_free_electrons_eV": 4.26, "least_unscreened_plasma_energy_over_polarisations_eV": 4.14, "polarisation_of_plasmon_and_onset": "none, as they are those of the mean ε", "lowest_plasmon_eV": null, "interband_onset_eV": null, "reflectance_percent": {"450 nm": 62, "550 nm": 67, "633 nm": 66, "650 nm": 65}, "permittivity_at_633_nm": {"ε1": -6.6, "ε2": 37}, "interband_ε2": {"0.5 eV": 33, "0.75 eV": 23, "1 eV": 23, "1.25 eV": 30, "1.5 eV": 40, "2 eV": 35, "3 eV": 13, "5 eV": 5.2}, "plasmonic_quality_−ε1/ε2_at_633_nm": 0.18, "colour_CIELAB": {"L*": 85, "a*": 0, "b*": 3, "C*": 3}, "sunlight_absorbed_by_an_opaque_piece_percent": 38, "daylight_through_a_10_nm_film_percent": 15, "width_of_hyperbolic_range_eV": 0.0, "absorption_of_a_small_sphere_in_water_um2_per_um3": {"400 to 700 nm": 13, "700 to 1350 nm": 3.4}, "mean_interband_ε2_from_800_to_2500_nm": 28}, "ground_state": {"method": "r²SCAN", "program": "dft", "energy_above_hull_meV_per_atom": 47, "magnetic_order": "none"}, "notes_on_the_results": {"notes": ["The free electrons' plasma energy is 4.26 eV (4.3 across c and 4.1 along c). The mean ε₁ first rises through zero at 0.85 eV, but with an ε₂ of 26 that is too damped to count as a plasmon. The mean ε has no plasmon up to 24 eV.", "Up to 8 eV, the mean ε₂ of the transitions between bands has a local peak of 43 at 1.6 eV. It is already over 1 at 0.3 eV, the lowest energy that is looked at, so no onset is given.", "The absorption of a small sphere of it in water has no strong, clear peak between 0.5 and 5 eV, but rises to 96 μm² per μm³ by 5 eV. The sphere's plasmon needs ε₁ near −3.5 and a small ε₂.", "From 0.83 eV to 0.90 eV, ε₁ is negative for one polarisation and positive for another. But to count as hyperbolic it has to be larger in size than ε₂ in both, and no such range is 0.05 eV wide. Within that stretch it comes nearest at 0.87 eV, where ε is 3.0 + 26i across c and −2.4 + 24i along c."]}, "run_times": {"this_property": ["r²SCAN single point with independent-particle optics (12 atoms, 324 k-points, 162-point k-mesh for the optics, 204 bands, k·p interpolation between the k-points): 3.4 min on 4 vCPUs (Intel Xeon)."]}}